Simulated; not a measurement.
{"material": "amorphous Y₇₀Zr₁₉Si₁₁ oxide", "family": "amorphous high-κ oxides", "design": {"base": "Y", "second": "Si", "second_percent": 11, "third": "Zr", "third_percent": 19, "fourth": null, "fourth_percent": 0, "nitrogen": 0}, "nominal_atomic_percent": {"O": 62.26, "Si": 4.15, "Y": 26.42, "Zr": 7.17}, "method": "One cell of this glass, which learned potentials quenched from the melt and DFT then relaxed. One cell's values scatter about the glass's. Springs kept the hot anions from pairing. So fast a quench leaves more disorder than a real glass has, and the composition may really crystallise or unmix. VASP then calculated the cells in r²SCAN+rVV10 at one k-point, without spin. A cell counts as relaxed if no force is over 0.15 eV/Å. A learned potential proposes how the ions follow a strain or a field, and directions in which it slides are pinned. That can leave one cell's modulus a fifth too high. The moduli are Voigt's averages, an upper bound. Neighbours are counted within 1.32 times the cation's usual distance to its three nearest anions, and their means are over the cations. The mean bond length averages each kind of bond's median. The formation energy is from the elements' crystals and molecules, whose runs had their own cutoff and k-meshes, with no correction. The electrons' responses are plain r²SCAN's. The spectrum is of independent electrons on a finer mesh, with the empty bands raised by HSE06's shift. Tauc's line is fitted where α is 30,000 to 200,000 per cm, and no gap is given where it ends well below the cells' lowest transitions. The index is at 633 nm, from ε∞ in a finite field, with that spectrum's dispersion.", "check_against_measurements": {"summary": "Against measurements on dense films and bulk glasses of oxides and oxynitrides, this method's mean error, and its root-mean-square error in a change, were: density 1% low and 5% (45 cases); Young's modulus 18% low and 21% (29 cases); index 1% high and 3% (34 cases); dielectric constant κ 3% low and 37% (76 cases); Tauc gap 13% low and 23% (31 cases, and 1 with no value). Over amorphous materials of all sorts, they were 1% high and 2% for 50 bond lengths, and 1% high and 13% for 53 coordination numbers. No formation energy or thermal conductivity was compared.", "properties": {"density": {"bar": "met", "least_change_taken_as_resolved": "12%"}, "Young's modulus": {"bar": "missed, with an error in a change of 21% (23% among films), against a bar of 11% and 64% for predicting no change", "least_change_taken_as_resolved": "26%"}, "refractive index": {"bar": "missed, with an error in a change of 4.1% among films, against a bar of 3.5% and 19% for predicting no change", "least_change_taken_as_resolved": "7%"}, "dielectric constant κ": {"bar": "missed, with an error in a change of 37% (45% among films), against a bar of 15% and 90% for predicting no change", "least_change_taken_as_resolved": "57%"}, "Tauc gap": {"bar": "missed, with an error in a change of 23%, against a bar of 9% and 39% for predicting no change", "least_change_taken_as_resolved": "26%"}, "mean bond length": {"bar": "missed, with an error in a change of 2.7% among films, against a bar of 2% and 22% for predicting no change", "least_change_taken_as_resolved": "4%"}, "mean coordination number": {"bar": "missed, with an error in a change of 13% (15% among films), against a bar of 10% and 69% for predicting no change", "least_change_taken_as_resolved": "17%"}}}, "atoms_in_the_cell": {"O": 61, "Si": 4, "Y": 26, "Zr": 7}, "density_g_per_cm3": 5.149, "youngs_modulus_gpa": 120.187, "mean_coordination": 6.189, "mean_bond_length_angstrom": 2.228, "formation_energy_ev_per_atom": -3.75, "static_dielectric_constant": 19.503, "refractive_index": 2.004, "tauc_gap_ev": 5.51, "bulk_modulus_gpa": 112.984, "shear_modulus_gpa": 45.432, "electronic_dielectric_constant": 3.904, "hse06_gap_between_levels_at_gamma_ev": 5.435, "failures": [], "structure_from_the_learned_potential": {"cubic_cell_side_angstrom": 10.952, "positions_angstrom": {"O": [[6.531, 1.034, 7.571], [0.037, 4.135, 8.587], [7.845, 6.908, 1.339], [9.054, 1.013, 8.226], [8.69, 0.792, 5.767], [2.157, 3.302, 3.205], [7.456, 1.379, 2.206], [1.101, 1.611, 6.794], [7.04, 7.453, 9.105], [10.859, 8.453, 4.764], [2.264, 8.657, 6.09], [9.767, 1.323, 10.676], [2.653, 8.698, 2.484], [7.748, 3.499, 0.413], [2.695, 5.653, 8.547], [7.429, 3.352, 8.725], [0.096, 7.193, 7.005], [9.565, 8.307, 9.667], [4.201, 0.699, 3.138], [3.921, 3.05, 8.884], [1.132, 7.517, 10.651], [8.493, 6.75, 5.051], [5.738, 5.035, 0.632], [1.596, 4.297, 5.736], [9.933, 3.724, 5.256], [1.23, 10.11, 10.078], [10.33, 5.778, 2.951], [7.464, 4.334, 3.029], [0.102, 10.633, 1.763], [3.561, 6.731, 0.721], [1.338, 0.167, 4.445], [6.904, 10.373, 9.737], [1.754, 1.824, 1.079], [4.862, 6.277, 3.76], [5.091, 3.21, 3.527], [5.694, 8.694, 0.45], [3.664, 10.567, 0.602], [3.629, 0.077, 8.351], [8.867, 5.686, 8.073], [1.44, 2.075, 9.433], [8.716, 9.884, 0.912], [9.776, 5.208, 10.824], [4.616, 4.881, 6.27], [2.07, 6.381, 4.049], [6.242, 1.186, 4.687], [7.647, 9.76, 6.964], [10.006, 1.318, 3.72], [5.669, 1.623, 0.211], [7.255, 3.711, 5.972], [4.679, 9.835, 5.844], [5.689, 8.947, 3.195], [10.78, 8.056, 1.851], [5.45, 5.24, 8.863], [3.828, 2.009, 5.53], [8.668, 9.803, 3.857], [10.015, 3.035, 1.822], [4.169, 8.175, 8.713], [3.88, 3.253, 1.047], [6.063, 7.233, 6.483], [1.678, 4.48, 0.817], [0.063, 9.933, 6.811]], "Si": [[2.362, 3.207, 1.621], [0.668, 8.504, 6.232], [4.792, 1.755, 4.229], [7.982, 0.412, 7.179]], "Y": [[8.219, 7.544, 7.219], [10.916, 6.336, 9.162], [5.626, 10.643, 1.507], [0.023, 5.775, 5.046], [3.133, 8.641, 10.565], [6.611, 5.556, 4.967], [2.801, 0.047, 6.298], [9.129, 3.674, 7.344], [5.599, 3.155, 7.436], [0.042, 3.188, 10.712], [3.794, 4.92, 10.433], [7.445, 5.264, 9.881], [0.247, 0.488, 8.63], [1.501, 6.723, 1.894], [2.007, 3.54, 7.787], [5.435, 9.83, 8.046], [8.092, 2.489, 4.268], [3.391, 1.339, 10.189], [3.398, 4.661, 4.467], [6.609, 9.994, 4.808], [2.18, 10.841, 2.332], [9.075, 7.818, 3.05], [7.589, 1.567, 9.985], [0.758, 2.462, 4.76], [5.555, 6.974, 1.749], [3.666, 8.16, 4.294]], "Zr": [[9.044, 4.765, 1.742], [6.049, 3.207, 1.518], [10.749, 9.144, 0.21], [4.508, 6.454, 7.7], [9.458, 0.876, 1.716], [10.264, 10.545, 4.803], [7.592, 8.683, 10.568]]}}, "structure_relaxed_by_dft": {"cubic_cell_side_angstrom": 10.92, "positions_angstrom": {"O": [[6.527, 1.036, 7.573], [0.021, 4.107, 8.551], [7.804, 6.907, 1.236], [9.038, 1.017, 8.251], [8.753, 0.884, 5.799], [2.131, 3.292, 3.197], [7.411, 1.391, 2.174], [1.083, 1.607, 6.772], [7.012, 7.47, 9.036], [10.83, 8.452, 4.735], [2.265, 8.591, 6.078], [9.753, 1.261, 10.676], [2.643, 8.664, 2.438], [7.748, 3.5, 0.405], [2.653, 5.64, 8.52], [7.412, 3.348, 8.704], [0.056, 7.168, 6.966], [9.54, 8.309, 9.62], [4.216, 0.637, 3.169], [3.909, 3.049, 8.87], [1.141, 7.515, 10.609], [8.427, 6.819, 5.001], [5.731, 5.013, 0.59], [1.587, 4.292, 5.717], [9.884, 3.746, 5.223], [1.257, 10.125, 10.101], [10.269, 5.785, 2.94], [7.42, 4.363, 3.01], [0.091, 10.555, 1.832], [3.535, 6.669, 0.738], [1.357, 0.184, 4.433], [6.865, 10.346, 9.772], [1.735, 1.807, 1.069], [4.83, 6.245, 3.741], [5.116, 3.155, 3.541], [5.63, 8.639, 0.418], [3.677, 10.553, 0.617], [3.64, 0.063, 8.33], [8.838, 5.669, 8.027], [1.437, 2.078, 9.397], [8.667, 9.813, 0.971], [9.766, 5.213, 10.781], [4.593, 4.872, 6.244], [2.057, 6.365, 4.025], [6.274, 1.121, 4.708], [7.674, 9.756, 6.934], [9.978, 1.34, 3.706], [5.632, 1.642, 0.203], [7.222, 3.716, 5.954], [4.651, 9.795, 5.826], [5.719, 8.859, 3.155], [10.725, 7.999, 1.814], [5.434, 5.245, 8.811], [3.857, 1.986, 5.552], [8.641, 9.837, 3.848], [9.977, 3.026, 1.828], [4.14, 8.148, 8.701], [3.87, 3.27, 1.089], [6.018, 7.275, 6.45], [1.649, 4.454, 0.786], [0.09, 9.906, 6.805]], "Si": [[2.337, 3.195, 1.611], [0.663, 8.475, 6.208], [4.821, 1.7, 4.252], [7.986, 0.442, 7.163]], "Y": [[8.236, 7.545, 7.19], [10.911, 6.305, 9.127], [5.648, 10.606, 1.478], [0.01, 5.768, 5.011], [3.158, 8.613, 10.58], [6.578, 5.572, 4.967], [2.802, 0.032, 6.286], [9.102, 3.639, 7.316], [5.58, 3.152, 7.423], [0.016, 3.164, 10.677], [3.786, 4.893, 10.385], [7.429, 5.264, 9.837], [0.251, 0.477, 8.615], [1.478, 6.671, 1.864], [2.001, 3.525, 7.76], [5.449, 9.766, 8.042], [8.056, 2.503, 4.252], [3.368, 1.313, 10.15], [3.391, 4.631, 4.448], [6.578, 9.875, 4.811], [2.186, 10.817, 2.32], [9.007, 7.853, 2.994], [7.562, 1.564, 9.977], [0.743, 2.469, 4.751], [5.526, 6.93, 1.734], [3.63, 8.117, 4.265]], "Zr": [[9.015, 4.757, 1.723], [6.028, 3.203, 1.522], [10.728, 9.119, 0.205], [4.458, 6.452, 7.662], [9.421, 0.838, 1.743], [10.251, 10.542, 4.796], [7.575, 8.622, 10.558]]}}, "run_times": ["melt and quench on the learned potential PET-MAD-S 1.6 (with VASP's single points, to correct its pressure), 6 runs (98 atoms): 5,315 to 9,457 s each on 4 vCPUs (AMD EPYC).", "r²SCAN+rVV10 relaxation in VASP, 6 runs (98 atoms): 320 to 702 s each on 16 vCPUs (AMD EPYC, Intel Xeon).", "r²SCAN response to a field in VASP, 4 runs (98 atoms): 1,148 to 1,652 s each on 16 vCPUs (AMD EPYC, Intel Xeon).", "r²SCAN+rVV10 force constants in VASP, 4 runs (98 atoms): 490 to 1,071 s each on 16 vCPUs (AMD EPYC, Intel Xeon).", "r²SCAN+rVV10 elastic constants in VASP, 6 runs (98 atoms): 664 to 1,392 s each on 16 vCPUs (AMD EPYC, Intel Xeon).", "HSE06 levels in VASP, 4 runs (98 atoms): 187 to 355 s each on 16 vCPUs (AMD EPYC).", "r²SCAN optical spectrum in VASP, 4 runs (98 atoms): 501 to 692 s each on 16 vCPUs (AMD EPYC, Intel Xeon)."]}